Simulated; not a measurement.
{"property": "core-level binding energies and their shifts (XPS)", "surface": "Ru(0001), with a quarter layer of O in hcp hollows (2×2)", "species": "BuPO3H2 (butylphosphonic acid), adsorbed whole. 1 of its O is bonded to 1 Ru of the surface. It donates 2 hydrogen bonds.", "structure_from": "r²SCAN+rVV10 in our DFT code relaxed it, after a search with a learned potential. It's the lowest structure found in which the adsorbate stays whole, and its reactions, which may lead lower, weren't searched for. In that functional it lies at -2.27 eV from the clean slab and the free adsorbate.", "series": ["Core levels after adsorption of butyl compounds, BuX, on Ru(0001), with a quarter layer of O in hcp hollows (2×2), changing the head group X", "Core levels after adsorption of BuPO3H2 on metals with adsorbed O, changing the metal, with its usual cover of O", "Core levels after adsorption of BuPO3H2 on the metals, nitrides and oxides that meet in selective deposition, changing the surface", "Core levels after adsorption of BuPO3H2 on Ru(0001), changing how the surface is ended"], "slab": "The slab was cut from the bulk crystal, with 4 atomic layers. The lowest 2 are held at the bulk's places. Its pattern was then repeated in a wider cell. Here its cell has 112 Ru, 10 O, 4 C, P and 11 H in all, on 1.76 nm², which makes 0.57 of the added species per nm².", "definition": "A binding energy is the energy that takes one electron out of that atom's core shell, with the other electrons relaxed and the nuclei held, as in the main line of an X-ray photoelectron spectrum (XPS). It counts from the Fermi level. For a shift from a gas, the clean face's work function is added. A shift is this line less the other, so that a positive one is a higher binding energy. Its initial-state part is the change in the depth of the shell's Kohn–Sham level without a hole, and its final-state part is the rest, which is negative where the hole is better screened. Satellites, multiplets and vibrations are left out.", "method": "Plane-wave PAW DFT in VASP 6.6.1, in r²SCAN, RPBE and PBEsol, all on that one structure, with a cutoff of 450 eV, real-space projectors, Gaussian smearing of 0.15 eV, a shifted 3×3 mesh, and the Coulomb kernel cut off across the vacuum. The PAW files are Ru, O, C, P_GW and H. Each energy is the difference of two self-consistent total energies, with and without the hole (ΔSCF). The hole is spherical and has no spin, and the rest of the core is frozen. The runs have no spin. The electron goes to the Fermi level. Our own classical correction, for a charge and its mirror image with the calculated dipole, takes out the repulsion of the hole's periodic images. Charges are Bader's, from critic2, and count the hole's own. They're only a rough guide to a shift, since a hole makes its atom's basin swell, and the border between two atoms of one element moves easily. So a species' gain of Bader electrons overstates what the hole draws from the slab, most of all where its atom is bonded to the surface. A bond here is a distance within about 0.4 Å of the sum of two covalent radii.", "scale": "The calculation gives only differences, so each functional is made to match one measured line of each element, which no shift depends on: P 2p3/2 at 137.04 eV in PH3 gas (our estimate from the 136.87 eV of Perry et al., 1974, on a later calibration); O 1s at 539.9 eV in H2O gas (as given by Ozaki et al., 2016); C 1s at 290.84 eV in CH4 gas (as given by Wang and Chong, 2025); Ru 3d5/2 at 280 eV from the Fermi level in ruthenium (as given by the X-Ray Data Booklet).", "known_errors": "Our lab check was on faces of metals, clean and with atoms or small molecules. r²SCAN missed 19 measured shifts of the substrate's own top atoms by 0.07 eV on average, or 20% of their mean size (RPBE by 0.06 eV and PBEsol by 0.06 eV), and by 0.1 at most, and had the right sign in 15 of the 15 of 0.2 eV or more. It missed 34 binding energies by 0.20 eV on average, or 0.05% (RPBE by 0.26 eV and PBEsol by 0.27 eV), and by 0.7 at most. In a change of those from one species or surface to another it missed by 0.29 eV, or 23% of the changes' mean size. That met our own marks. It had no case like this one, with such a species on this sort of substrate, so these values' errors may be larger. On the molecules by which we chose the PAW files, r²SCAN's shifts differed on average from those of all-electron PySCF, whose whole core relaxes, by 0.25 eV for P (7%; 6 molecules; 0.10 eV in the final-state part alone), 0.03 eV for O (2%; 8 molecules; 0.05 eV in the final-state part alone), 0.05 eV for C (1%; 10 molecules; 0.03 eV in the final-state part alone) and 0.34 eV for Ru (5%; 3 molecules; 0.07 eV in the final-state part alone). In tests on Al, Cu or Ru, a line moved by 0.02 eV on average and 0.07 at most with the holes twice as far apart, at the same coverage (6 holes, in PBEsol); by 0.01 eV on average and 0.02 at most with a finer k-mesh (6 holes, in PBEsol); by 0.04 eV on average and 0.14 at most with a cutoff of 600 eV and exact projectors (6 holes, in r²SCAN). At the top of a tall species the holes' distance moved one by 0.11 eV. No thicker slab of a metal was tested. No shift of a surface species from a free molecule was checked against measurements, and such a one also has the error of the face's vacuum level. The lines are for this coverage, and include the field of the species in the other cells. In three PBEsol tests outside metals, a quarter of the coverage moved a line by 0.14 to 0.37 eV, or 14 to 27% of the species' change to the vacuum level. A line also depends on its structure: bonds 0.02 Å shorter moved one molecule's Hf 4f by 0.22 eV.", "substrate": {"about": "Its own lines are of a hole in a supercell of 96 atoms of the bulk crystal, at the slab's calculated lattice. The scales' crystals have lattices of their own, so even a pure metal's line can differ a little from the one that sets its scale.", "binding_energy_eV": {"Ru 3d5/2": {"r²SCAN": 279.99, "RPBE": 280.0, "PBEsol": 279.99}}, "clean_face's_work_function_eV": {"r²SCAN": 5.21, "RPBE": 5.02, "PBEsol": 5.3}, "work_function_with_the_species_in_r²SCAN_eV": 4.74}, "lines": [{"line": "P 2p3/2", "atom": "P1", "which_is": "P in BuPO3H2, bonded to 3 O and C", "atoms_like_it_with_itself": 1, "bond_lengths_ang": {"O": [1.51, 1.56, 1.57], "C": [1.79]}, "height_over_the_clean_face's_outermost_heavy_atom_ang": 2.2, "binding_energy_eV": {"r²SCAN": 133.43, "RPBE": 133.28, "PBEsol": 133.12}, "shifts": [{"from": "free BuPO3H2's P bonded to 3 O and C", "eV": {"r²SCAN": -0.61, "RPBE": -0.68, "PBEsol": -0.6}, "initial-state_part_in_r²SCAN_eV": 1.37, "final-state_part_in_r²SCAN_eV": -1.98}], "in_r²SCAN": {"bader_charge_without_and_with_the_hole_e": [3.44, 2.78], "species'_gain_of_bader_electrons_with_the_hole": 0.31, "correction_for_the_hole's_images_already_included_eV": -0.08}}, {"line": "O 1s", "atom": "O2", "which_is": "O in BuPO3H2, bonded to P, and to Ru of the surface", "atoms_like_it_with_itself": 1, "bond_lengths_ang": {"P": [1.51], "surface Ru": [2.08]}, "height_over_the_clean_face's_outermost_heavy_atom_ang": 0.9, "binding_energy_eV": {"r²SCAN": 531.1, "RPBE": 531.07, "PBEsol": 531.17}, "shifts": [{"from": "free BuPO3H2's O bonded to P", "eV": {"r²SCAN": -0.41, "RPBE": -0.51, "PBEsol": -0.35}, "initial-state_part_in_r²SCAN_eV": 2.16, "final-state_part_in_r²SCAN_eV": -2.57}], "in_r²SCAN": {"bader_charge_without_and_with_the_hole_e": [-1.44, -0.85], "species'_gain_of_bader_electrons_with_the_hole": 0.3, "correction_for_the_hole's_images_already_included_eV": -0.04}}, {"line": "C 1s", "atom": "C3", "which_is": "C in BuPO3H2, bonded to 2 H, C and P", "atoms_like_it_with_itself": 1, "bond_lengths_ang": {"H": [1.09, 1.09], "C": [1.54], "P": [1.79]}, "height_over_the_clean_face's_outermost_heavy_atom_ang": 3.5, "binding_energy_eV": {"r²SCAN": 285.09, "RPBE": 285.18, "PBEsol": 285.08}, "shifts": [{"from": "free BuPO3H2's C bonded to 2 H, C and P", "eV": {"r²SCAN": -0.55, "RPBE": -0.58, "PBEsol": -0.53}, "initial-state_part_in_r²SCAN_eV": 0.82, "final-state_part_in_r²SCAN_eV": -1.37}], "in_r²SCAN": {"bader_charge_without_and_with_the_hole_e": [-0.61, -1.36], "species'_gain_of_bader_electrons_with_the_hole": 0.23, "correction_for_the_hole's_images_already_included_eV": -0.21}}, {"line": "O 1s", "atom": "O4", "which_is": "O in BuPO3H2, bonded to H and P", "atoms_like_it_with_itself": 2, "bond_lengths_ang": {"H": [0.99], "P": [1.56]}, "hydrogen_bonds": ["donated to O, 1.66 Å from the H"], "height_over_the_clean_face's_outermost_heavy_atom_ang": 2.3, "binding_energy_eV": {"r²SCAN": 532.74, "RPBE": 532.71, "PBEsol": 532.66}, "shifts": [{"from": "free BuPO3H2's O bonded to H and P", "eV": {"r²SCAN": -1.53, "RPBE": -1.57, "PBEsol": -1.48}, "initial-state_part_in_r²SCAN_eV": 0.55, "final-state_part_in_r²SCAN_eV": -2.08}], "in_r²SCAN": {"bader_charge_without_and_with_the_hole_e": [-1.49, -0.88], "species'_gain_of_bader_electrons_with_the_hole": 0.27, "range_of_the_like_atoms'_initial-state_shifts_from_this_one_eV": [0.0, 0.08], "correction_for_the_hole's_images_already_included_eV": -0.08}}, {"line": "C 1s", "atom": "C5", "which_is": "C in BuPO3H2, bonded to 3 H and C", "atoms_like_it_with_itself": 1, "bond_lengths_ang": {"H": [1.09, 1.09, 1.1], "C": [1.52]}, "height_over_the_clean_face's_outermost_heavy_atom_ang": 2.5, "binding_energy_eV": {"r²SCAN": 284.15, "RPBE": 284.23, "PBEsol": 284.06}, "shifts": [{"from": "free BuPO3H2's C bonded to 3 H and C", "eV": {"r²SCAN": -1.27, "RPBE": -1.33, "PBEsol": -1.29}, "initial-state_part_in_r²SCAN_eV": 0.45, "final-state_part_in_r²SCAN_eV": -1.72}], "in_r²SCAN": {"bader_charge_without_and_with_the_hole_e": [0.07, -1.11], "species'_gain_of_bader_electrons_with_the_hole": 0.18, "correction_for_the_hole's_images_already_included_eV": -0.13}}, {"line": "C 1s", "atom": "C6", "which_is": "C in BuPO3H2, bonded to 2 H and 2 C", "atoms_like_it_with_itself": 2, "bond_lengths_ang": {"H": [1.1, 1.1], "C": [1.52, 1.53]}, "height_over_the_clean_face's_outermost_heavy_atom_ang": 2.8, "binding_energy_eV": {"r²SCAN": 284.38, "RPBE": 284.48, "PBEsol": 284.34}, "shifts": [{"from": "free BuPO3H2's C bonded to 2 H and 2 C (the mean of 2 such atoms, at 290.74 eV in r²SCAN, which lie from 290.71 to 290.77)", "eV": {"r²SCAN": -1.15, "RPBE": -1.19, "PBEsol": -1.15}, "initial-state_part_in_r²SCAN_eV": 0.4, "final-state_part_in_r²SCAN_eV": -1.55}], "in_r²SCAN": {"bader_charge_without_and_with_the_hole_e": [0.02, -1.07], "species'_gain_of_bader_electrons_with_the_hole": 0.2, "range_of_the_like_atoms'_initial-state_shifts_from_this_one_eV": [0.0, 0.29], "correction_for_the_hole's_images_already_included_eV": -0.15}}, {"line": "Ru 3d5/2", "atom": "Ru7", "which_is": "surface Ru bonded to 9 Ru, and to O of the species", "atoms_like_it_with_itself": 1, "bond_lengths_ang": {"Ru": "2.56 to 2.72", "species O": [2.08]}, "height_over_the_clean_face's_outermost_heavy_atom_ang": -1.2, "binding_energy_eV": {"r²SCAN": 279.8, "RPBE": 279.82, "PBEsol": 279.85}, "shifts": [{"from": "the substrate's own line", "eV": {"r²SCAN": -0.19, "RPBE": -0.17, "PBEsol": -0.14}, "initial-state_part_in_r²SCAN_eV": -0.14, "final-state_part_in_r²SCAN_eV": -0.05}], "in_r²SCAN": {"bader_charge_without_and_with_the_hole_e": [0.21, -0.1], "correction_for_the_hole's_images_already_included_eV": 0.0}}], "agreement_of_the_functionals": {"shifts_whose_sign_they_agree_on": 7, "shifts_whose_sign_they_disagree_on": 0, "their_mean_span": "0.08 eV, or 10% of the shifts' mean size"}, "clean_face's_top_atoms'_binding_energies_in_r²SCAN_eV": ["O bonded to 3 Ru, 0.0 Å deep: 530.12", "Ru bonded to O and 9 Ru, 1.1 Å deep: 280.10", "Ru bonded to 9 Ru, 1.2 Å deep: 279.49", "Ru bonded to 12 Ru, 3.2 Å deep: 280.20"], "structure": {"about": "In Å, with z along the outward normal. The atoms with lines are numbered, and the rest of the species and the slab's nearest atoms follow.", "cell_ang": [[14.271, 0.0, 0.0], [-7.136, 12.359, 0.0], [0.0, 0.0, 22.0]], "atoms": ["P1 0.00 0.00 0.00", "O2 -0.58 -0.48 -1.30", "C3 -0.82 -0.81 1.36", "O4 1.52 -0.31 0.18", "C5 -0.70 -4.60 0.33", "C6 -0.17 -3.20 0.59", "Ru7 -0.36 -0.36 -3.37", "C -1.27 -2.24 1.03", "O -0.18 1.55 0.17", "H -1.13 -5.04 1.24", "H -1.49 -4.58 -0.43", "H 0.09 -5.27 -0.03", "H 0.30 -2.82 -0.33", "H 0.63 -3.23 1.34", "H -2.03 -2.20 0.24", "H -1.77 -2.65 1.92", "H -1.68 -0.20 1.63", "H -0.13 -0.80 2.21", "H -0.67 1.98 -0.56", "H 2.03 -0.53 -0.65", "O 2.68 -0.93 -2.11", "O -1.36 2.56 -2.11", "O -2.40 -2.71 -2.18", "Ru -1.91 -0.06 -5.39", "Ru 0.68 0.84 -5.39", "Ru 0.16 -1.85 -5.39", "Ru -2.95 -1.16 -3.30", "Ru 1.63 -2.20 -3.30", "Ru -2.47 1.35 -3.30", "Ru 0.25 2.28 -3.31", "Ru -0.77 -3.04 -3.30", "Ru 2.17 0.62 -3.31", "O 1.68 -6.24 -2.16", "Ru -1.38 -5.66 -3.38", "Ru 1.14 -4.68 -3.29", "Ru -3.48 -3.96 -3.29", "Ru 4.32 -1.26 -3.28"]}, "run_times": ["the ground state of a slab in VASP, in PBEsol and then RPBE and then r²SCAN (138 atoms): 8,732 s on 16 vCPUs (AMD EPYC).", "a core hole of a slab in VASP, in PBEsol and then RPBE and then r²SCAN, 7 runs (138 atoms): 4,948 to 12,880 s each on 16 vCPUs (AMD EPYC)."]}